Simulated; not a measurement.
{"material": "amorphous ZrO₂", "defect": "Au in place of Zr", "method": "These results are calculated by density functional theory, in the hybrid HSE06 unless a key names another functional. The film is modelled by 6 periodic cells, with no surface, which were chosen from 12 for a low energy and a wide gap. First the learned potential PET-MAD-S 1.6 quenched them from the melt at about 70 K/ps, with springs to keep hot anions from pairing. r²SCAN then aged each by keeping whichever of over 100 local disturbances lowered it, and r²SCAN+rVV10 relaxed it to zero stress. Plain r²SCAN then relaxed its atoms once more. Each site is a random Zr atom of a cell. The film only relaxes about the defect, and isn't melted or annealed with it, so an impurity that was there during growth may be bonded otherwise. Our plane-wave PAW DFT code relaxed each charge at fixed volume and spin, first in r²SCAN (500 eV) from distorted starts and from the neighbouring charges' structures, and then in HSE06 (450 eV) from the best of those, at Γ. Spin–orbit coupling and zero-point motion are left out. Charged cells have Kumagai and Oba's correction, and vertical levels that of Gake et al., both in our own code, with the film's dielectric constants from perturbation theory in r²SCAN, at Γ in one to three of its cells.", "known_error": "In our tests, mostly on vacancies, H and main-group guests in oxides and nitrides, a site's thermodynamic level in HSE06 moved by 0.05 eV in VASP at the same structures (root mean square), by 0.2 in a cell four times as large, and by 0.2 with 60% more starts, which moved a mean of six sites by 0.1. Most hardly moved, and a few by 1 eV or more. Those starts moved HSE06's vertical levels by 0.4 eV, and formation energies in both HSE06 and r²SCAN by 0.2, apart from two sites in Si₃N₄. Where we compared them, HSE06's gaps of such cells lay from about 1.5 eV under measured ones (SiO₂ and AlN) to about 1 over (Nb₂O₅), so whether a level near an edge is in a real film's gap isn't settled.", "check_against_measurements": "In HSE06, eleven vertical levels in amorphous oxides were 0.9 eV from measured absorption, photoemission and detrapping energies (root mean square), which misses our bar of 0.6, though an absorption also has the attraction that these leave out. The error in a change was 1.2 eV, against 2.1 for predicting none. HSE06's thermodynamic levels in two silicate glasses failed against redox potentials in melts: under 80% of pairs were in order, and changes were worse than predicting none. A melt compensates each charge and these cells don't, and the errors follow the defect's charge, by about 1 eV for each unit.", "definitions": "A level is the Fermi level at which two relaxed charges are equal in energy, whatever barrier lies between them. A vertical level keeps the atoms of its first charge, and has no attraction between electron and hole. Each method's edges are its own highest filled and lowest empty levels of the same cell with nothing added. They can be tail states, and they and the film's own traps can lie on the miscoordinated atoms that a fast quench leaves. U is the level at which a charge gains an electron less that at which it loses one. It is given only at sites where every carrier is on or beside the defect, and the spin on the Au changes in both steps with no bond between anions made or broken, so its mean needn't be the difference of the mean levels. A carrier counts as spread if under about half of it lies in a sphere of 15 atoms' volume. So small a cell can't hold a shallow, hydrogen-like state. A state with no unpaired electron is spin-restricted. Each method has its own state of each charge, which is the lowest that it found, except that one with a spread carrier has to be 0.7 eV lower to count, and one with a carrier trapped elsewhere 0.5 eV. Charges that weren't tried can be lower, as the film itself can trap further carriers. A bond is any contact within 0.45 Å of the covalent radii's sum that no third atom bridges at over 80°. Formation energies have the Fermi level at the method's own valence edge, and exchange atoms with fcc Au and ω-Zr. They leave out what the glass itself gained, where undoing the defect shows a gain. If the Au held all the change, its formal valence would be the charge plus 4. An atom's spin or share is that in its Voronoi cell.", "charges_tried": ["0", "−1", "−2", "−3"], "site": "2 of 6", "place_angstrom": [5.25, 2.88, 7.09], "bonds_of_the_Zr_that_was_there_in_r2scan": "O at 1.96, O at 2.12, O at 2.13, O at 2.14, O at 2.17, O at 2.19 Å", "the_host_cells_atoms_by_number_of_bonds_in_r2scan": {"O": {"2": 3, "3": 43, "4": 26}, "Zr": {"5": 1, "6": 15, "7": 16, "8": 4}}, "structure_before_relaxing_made_from_the_r2scan_host": {"lattice_angstrom": [[10.861, 0.151, -0.11], [0.15, 10.76, 0.045], [-0.113, 0.045, 11.464]], "positions_angstrom": {"O1": [0.73, 4.31, 7.29], "O2": [6.19, 6.11, 2.67], "O3": [8.78, 1.59, 7.95], "O4": [4.35, 8.71, 2.46], "O5": [4.2, 3.57, 3.59], "O6": [9.13, 3.8, 9.23], "O7": [7.6, 9.47, 9.8], "O8": [1.07, 7.69, 3.89], "O9": [5.86, 8.81, 6.15], "O10": [7.68, 1.45, 10.52], "O11": [7.83, 4.8, 4.19], "O12": [6.76, 4.52, 10.33], "O13": [4.13, 9.44, 11.27], "O14": [4.54, 1.29, 11.32], "O15": [1.92, 7.58, 10.97], "O16": [0.41, 2.26, 9.18], "O17": [2.06, 2.89, 0.31], "O18": [6.11, 3.83, 1.19], "O19": [1.89, 5.22, 5.14], "O20": [6.24, 3.5, 5.52], "O21": [0.19, 0.56, 0.43], "O22": [4.6, 7.07, 7.99], "O23": [7.41, 7.14, 4.8], "O24": [0.77, 10.2, 3.79], "O25": [3.66, 10.44, 4.67], "O26": [0.07, 10.2, 6.84], "O27": [3.08, 10.4, 7.68], "O28": [3.69, 4.33, 6.91], "O29": [3.76, 1.9, 5.94], "O30": [10.2, -0.07, 9.42], "O31": [2.92, 2.02, 8.66], "O32": [1.68, 2.32, 4.25], "O33": [6.6, 6.89, 9.81], "O34": [0.8, 1.76, 6.66], "O35": [5.22, 6.02, 5.3], "O36": [10.17, 5.62, 4.28], "O37": [10.24, 1.79, 2.98], "O38": [8.07, 9.63, 7.39], "O39": [2.84, 6.3, 2.16], "O40": [9.06, 10.29, 1.9], "O41": [8.75, 6.04, 10.92], "O42": [6.71, 9.46, 3.83], "O43": [2.85, 5.44, 9.22], "O44": [2.15, 10.86, 10.16], "O45": [7.63, 2.49, 3.04], "O46": [9.8, 7.99, 6.16], "O47": [0.65, 5.04, 10.47], "O48": [8.58, 4.92, 1.79], "O49": [0.96, 8.74, 9.03], "O50": [7.55, 6.92, 7.42], "O51": [1.6, 6.89, 7.17], "O52": [6.26, 4.65, 7.89], "O53": [5.37, 1.07, 2.92], "O54": [9.03, 4.99, 6.86], "O55": [10.57, 6.73, 1.85], "O56": [10.1, 6.87, 8.51], "O57": [10.09, 3.06, 0.39], "O58": [6.09, 0.96, 6.67], "O59": [9.24, 8.35, 3.64], "O60": [0.41, 4.04, 2.4], "O61": [6.71, 10.44, 1.16], "O62": [7.72, 7.58, 1.28], "O63": [10.16, 8.82, 0.2], "O64": [8.83, 10.87, 4.72], "O65": [4.8, 6.33, 11.43], "O66": [9.67, 2.81, 5.3], "O67": [4.3, 3.73, 10.22], "O68": [3.55, 7.81, 4.91], "O69": [1.77, 8.99, 1.58], "O70": [2.76, 0.76, 2.15], "O71": [5.67, 1.89, 8.96], "O72": [5.43, 10.08, 8.53], "Zr73": [6.92, 5.76, 0.53], "Zr74": [5.48, 7.71, 4.08], "Zr75": [2.1, 3.29, 6.04], "Zr76": [3.45, 6.35, 6.39], "Zr77": [9.7, 1.86, 10.3], "Zr78": [2.2, 3.52, 9.95], "Zr79": [5.98, 2.73, 10.94], "Zr80": [10.01, 8.99, 7.95], "Zr81": [4.66, 10.47, 6.44], "Zr82": [8.51, 6.56, 3.11], "Zr83": [-0.11, 6.03, 6.3], "Zr84": [7.44, 0.43, 2.96], "Zr85": [0.94, 1.93, 1.68], "Zr86": [8.24, 5.58, 8.99], "Zr87": [4.92, 5.52, 9.45], "Zr88": [8.14, 9.26, 0.3], "Zr89": [8.09, 9.03, 5.37], "Zr90": [9.41, 3.56, 3.41], "Zr91": [4.7, 10.61, 1.38], "Zr92": [6.38, 8.25, 8.31], "Zr93": [7.22, 0.53, 8.55], "Zr94": [1.25, 6.65, 9.27], "Zr95": [7.05, 5.39, 6.02], "Zr96": [2.51, 9.1, 3.61], "Zr97": [10.63, 8.91, 2.32], "Zr98": [10.33, 5.08, 0.46], "Zr99": [10.6, 0.93, 4.9], "Zr100": [3.9, 0.38, 9.58], "Zr101": [9.94, 3.18, 7.4], "Zr102": [0.9, 9.53, 11.03], "Zr103": [3.56, 7.54, 0.77], "Zr104": [1.12, 0.43, 8.23], "Zr105": [6.09, 3.96, 3.24], "Zr106": [1.28, 5.77, 3.23], "Zr107": [3.61, 1.68, 3.81], "Au108": [5.25, 2.88, 7.09]}}, "gap_in_hse06_ev": 5.35, "gap_in_r2scan_ev": 4.2, "levels": [{"charges": "0/−1", "above_valence_edge_in_hse06_ev": 1.17, "below_conduction_edge_in_hse06_ev": 4.18, "above_valence_edge_in_r2scan_ev": 0.51, "notes_on_hse06": ["Here the spin changes on the atoms beside the Au, and hardly on the Au itself."]}, {"charges": "−1/−2", "above_valence_edge_in_hse06_ev": 3.22, "below_conduction_edge_in_hse06_ev": 2.13, "above_valence_edge_in_r2scan_ev": 2.45}, {"charges": "−2/−3", "above_valence_edge_in_hse06_ev": 2.89, "below_conduction_edge_in_hse06_ev": 2.46, "above_valence_edge_in_r2scan_ev": 2.26}, {"charges": "−1/−3", "above_valence_edge_in_hse06_ev": 3.05, "below_conduction_edge_in_hse06_ev": 2.3, "above_valence_edge_in_r2scan_ev": 2.35}], "vertical_levels": [{"from_charge": "0", "to_charge": "−1", "above_valence_edge_in_hse06_ev": 2.17, "below_conduction_edge_in_hse06_ev": 3.18}, {"from_charge": "−1", "to_charge": "0", "above_valence_edge_in_hse06_ev": 0.22, "below_conduction_edge_in_hse06_ev": 5.13}, {"from_charge": "−1", "to_charge": "−2", "above_valence_edge_in_hse06_ev": 4.78, "below_conduction_edge_in_hse06_ev": 0.57}, {"from_charge": "−2", "to_charge": "−1", "above_valence_edge_in_hse06_ev": 1.78, "below_conduction_edge_in_hse06_ev": 3.57}, {"from_charge": "−2", "to_charge": "−3", "above_valence_edge_in_hse06_ev": 4.71, "below_conduction_edge_in_hse06_ev": 0.64}, {"from_charge": "−3", "to_charge": "−2", "above_valence_edge_in_hse06_ev": 1.57, "below_conduction_edge_in_hse06_ev": 3.78}], "u_by_charge_in_hse06_ev": {"−2": -0.33}, "states_in_hse06": [{"charge": "0", "unpaired_electrons": 1, "carriers": "on or beside the defect", "lowest_of_the_charges_tried_at_fermi_levels": "below 1.17 eV", "formation_energy_in_r2scan_ev": 12.21, "bonds_of_the_added_Au": "O at 1.90, O at 1.95, O at 1.96, O at 2.03 Å", "atoms_with_most_spin": [{"atom": "O20", "spin": 0.76, "from_the_added_atom_angstrom": 1.9, "bonds": "Au at 1.90, Zr at 2.26, Zr at 2.41 Å"}, {"atom": "Au108", "spin": 0.12}], "other_minima": [{"uncorrected_energy_over_this_in_hse06_ev": 0.24, "unpaired_electrons": 1}, {"uncorrected_energy_over_this_in_hse06_ev": 0.74, "unpaired_electrons": 1}], "unpaired_electrons_tried_in_either_method": [1, 3], "starts": {"HSE06": 4, "r²SCAN": 11}, "largest_force_ev_per_angstrom": 0.023, "relaxed_positions_of_atoms_that_moved_over_0.15_angstrom": {"O5": [4.36, 3.57, 3.6], "O28": [3.61, 4.47, 6.9], "O31": [2.87, 1.95, 8.79], "O32": [1.83, 2.51, 4.2], "O58": [6.25, 0.92, 6.64], "Zr81": [4.61, 10.63, 6.46], "Zr95": [7.06, 5.55, 6.0], "Zr105": [6.17, 4.0, 3.1], "Au108": [6.06, 2.79, 7.21]}}, {"charge": "−1", "unpaired_electrons": 0, "carriers": "on or beside the defect", "lowest_of_the_charges_tried_at_fermi_levels": "above 1.17 eV and below 3.05 eV", "formation_energy_in_r2scan_ev": 12.73, "correction_included_in_hse06_ev": 0.06, "bonds_of_the_added_Au": "O at 1.92, O at 1.97, O at 2.02, O at 2.03 Å", "unpaired_electrons_tried_in_either_method": [0, 2], "starts": {"HSE06": 1, "r²SCAN": 13}, "largest_force_ev_per_angstrom": 0.038, "relaxed_positions_of_atoms_that_moved_over_0.15_angstrom": {"O20": [6.41, 3.56, 5.51], "O28": [3.59, 4.47, 6.94], "O32": [1.79, 2.48, 4.22], "Zr81": [4.62, 10.62, 6.46], "Au108": [6.02, 2.8, 7.24]}}, {"charge": "−2", "unpaired_electrons": 1, "carriers": "on or beside the defect", "formation_energy_in_r2scan_ev": 15.18, "correction_included_in_hse06_ev": 0.19, "bonds_of_the_added_Au": "O at 2.07, O at 2.09, O at 2.14, O at 2.25 Å", "atoms_with_most_spin": [{"atom": "Au108", "spin": 0.51}, {"atom": "O20", "spin": 0.16, "from_the_added_atom_angstrom": 2.1, "bonds": "Zr at 2.06, Au at 2.07, Zr at 2.15 Å"}, {"atom": "O58", "spin": 0.11, "from_the_added_atom_angstrom": 2.1, "bonds": "Zr at 1.99, Au at 2.09, Zr at 2.19 Å"}], "unpaired_electrons_tried_in_either_method": [1], "starts": {"HSE06": 1, "r²SCAN": 12}, "largest_force_ev_per_angstrom": 0.015, "relaxed_positions_of_atoms_that_moved_over_0.15_angstrom": {"O5": [4.15, 3.53, 3.42], "O20": [6.17, 3.67, 5.36], "O26": [0.21, 10.26, 6.83], "O27": [3.16, 10.61, 7.81], "O28": [3.76, 4.66, 7.24], "O31": [2.65, 2.4, 8.43], "O32": [1.54, 1.98, 4.0], "O37": [10.08, 1.76, 2.94], "O39": [2.75, 6.18, 2.05], "O43": [2.81, 5.49, 9.47], "O52": [6.39, 4.81, 7.87], "O58": [6.28, 0.82, 6.64], "O70": [2.81, 0.57, 2.19], "O71": [5.54, 1.6, 9.08], "Zr75": [2.44, 3.29, 6.66], "Zr78": [2.14, 3.58, 10.09], "Zr80": [10.14, 9.03, 7.87], "Zr81": [4.69, 10.62, 6.49], "Zr87": [4.89, 5.42, 9.29], "Zr99": [10.72, 1.02, 4.84], "Zr100": [4.0, 0.13, 9.73], "Au108": [5.99, 2.8, 7.24]}}, {"charge": "−3", "unpaired_electrons": 0, "carriers": "on or beside the defect", "lowest_of_the_charges_tried_at_fermi_levels": "above 3.05 eV", "formation_energy_in_r2scan_ev": 17.44, "correction_included_in_hse06_ev": 0.5, "bonds_of_the_added_Au": "O at 2.02, O at 2.03, O at 2.43 Å", "unpaired_electrons_tried_in_either_method": [0, 2], "starts": {"HSE06": 1, "r²SCAN": 11}, "largest_force_ev_per_angstrom": 0.041, "relaxed_positions_of_atoms_that_moved_over_0.15_angstrom": {"O2": [6.24, 5.86, 2.44], "O3": [8.95, 1.52, 8.03], "O5": [4.01, 3.48, 3.11], "O8": [1.18, 7.66, 3.73], "O9": [5.93, 9.05, 6.14], "O12": [6.6, 4.43, 10.15], "O13": [4.3, 9.36, 11.31], "O14": [4.44, 1.21, 11.48], "O18": [6.22, 3.67, 1.03], "O19": [2.01, 5.26, 5.24], "O20": [5.75, 3.99, 5.09], "O23": [7.23, 7.27, 4.6], "O25": [4.0, 10.38, 4.65], "O26": [0.28, 10.28, 6.84], "O27": [3.16, 10.65, 7.81], "O28": [3.78, 4.72, 7.26], "O31": [2.63, 2.45, 8.4], "O32": [1.53, 1.93, 3.98], "O33": [6.65, 6.81, 9.68], "O35": [5.09, 6.44, 5.35], "O37": [10.04, 1.76, 2.94], "O38": [8.22, 9.62, 7.44], "O39": [2.76, 6.15, 2.02], "O41": [8.68, 5.85, 10.89], "O42": [6.81, 9.64, 3.82], "O43": [2.79, 5.5, 9.45], "O50": [7.54, 7.05, 7.19], "O52": [6.45, 4.86, 7.76], "O58": [6.35, 0.96, 6.68], "O68": [3.33, 8.08, 5.04], "O70": [2.83, 0.47, 2.27], "O71": [5.44, 1.39, 9.2], "O72": [5.43, 9.95, 8.41], "Zr73": [6.86, 5.61, 0.41], "Zr74": [5.32, 8.23, 4.38], "Zr75": [2.47, 3.36, 6.65], "Zr76": [3.35, 6.55, 6.43], "Zr78": [2.12, 3.58, 10.09], "Zr79": [5.86, 2.63, 10.81], "Zr80": [10.18, 9.06, 7.85], "Zr81": [4.72, 10.8, 6.54], "Zr82": [8.35, 6.56, 3.0], "Zr84": [7.63, 0.49, 2.96], "Zr87": [4.87, 5.4, 9.21], "Zr91": [4.85, 10.61, 1.53], "Zr95": [6.86, 5.5, 5.81], "Zr96": [2.49, 9.29, 3.55], "Zr97": [10.66, 8.77, 2.29], "Zr99": [10.73, 1.04, 4.85], "Zr100": [4.03, 0.02, 9.79], "Zr104": [1.18, 0.63, 8.25], "Zr105": [6.0, 3.9, 3.11], "Au108": [6.39, 2.92, 7.17]}}]}